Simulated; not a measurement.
{"formula": "GdPd", "space_group": "Cmcm", "property": "an error bar on a formation energy", "method": {"name": "BEEF-vdW's ensemble, starting from the crystal as relaxed in r²SCAN", "program": "VASP 6.6.1", "settings": {"compare": "elements"}, "run_in": "BEEF-vdW", "as_run": ["Energies in BEEF-vdW, by VASP. Each spread is one standard deviation over its ensemble of functionals, with the structures and densities held.", "The crystal was relaxed again in BEEF-vdW, from its ground state's magnetic order, and its volume grew by 4.8%."], "by_quantity": ["formation energy: BEEF-vdW, with its ensemble's spread"], "in_general": "The crystal, its elements and competing phases are relaxed in BEEF-vdW, a trained functional with an ensemble of variants (Wellendorff et al., 2012). Of our 124 nonmagnetic compounds, 65% had a measured enthalpy within one spread. BEEF-vdW's formation enthalpies were 0.18 eV per atom too shallow for insulators, 0.12 for carbides, nitrides and borides, and about right for intermetallics. The spread misses errors that all variants share, as in NiO. VASP gives the energies, their parts, forces and stresses, and ASE makes the ensemble's members from the parts. Our own scripts step the structures to their minima, take differences between phases, and work out the members' spread and shares."}, "notes": ["Energies in BEEF-vdW, by VASP. Each spread is one standard deviation over its ensemble of functionals, with the structures and densities held.", "It wasn't set against any competing phase.", "All the ensemble's functionals are GGAs, so its spread leaves out what a U or exact exchange would do to d or f electrons with moments. Our 124 test compounds had no moments."], "values": {"formation_energy_in_BEEF-vdW_in_eV_per_atom": -0.864, "spread_of_the_formation_energy_over_BEEF-vdW's_ensemble_in_eV_per_atom": 0.118}, "structure": {"cell": {"a": 3.781, "b": 10.667, "c": 4.533}, "sites": [["Gd", "4c", 0, 0.1375, 0.25], ["Pd", "4c", 0, 0.4145, 0.25]], "relaxed_in": "r²SCAN", "starting_structure": "a measured one from the Crystallography Open Database"}, "notes_on_the_results": {"notes": ["The crystal was relaxed again in BEEF-vdW, from its ground state's magnetic order, and its volume grew by 4.8%.", "Formation energy: −0.864 eV per atom, with a spread of 0.118, from hcp Gd (space group P6_3/mmc, antiferromagnetic in BEEF-vdW, unlike the real metal) and fcc Pd (space group Fm-3m, ferromagnetic in BEEF-vdW, unlike the real metal)."], "on_the_method": {"uncertainty_of_the_calculation": {"formation energy": "0.12 eV per atom"}}}, "run_times": {"this_calculation": ["VASP, BEEF-vdW single point (4 atoms, 48 k-points, spin-polarised, light settings): 49 s on 16 vCPUs (AMD EPYC).", "The learned potential PET-OMat, finite-difference Hessian to precondition DFT's relaxation, 2 runs (4 atoms): 8 to 10 s each on 4 vCPUs (AMD EPYC).", "VASP, BEEF-vdW relaxation, 2 runs (4 atoms, spin-polarised): 8.3 min (216 k-points, 4 steps) and 12 min (1,200 k-points, 3 steps) on 16 vCPUs (AMD EPYC).", "VASP, BEEF-vdW single point with its error ensemble, 3 runs (spin-polarised): from 48 s (1 atom, 19×19×19 k-mesh) to 7.5 min (4 atoms, 1,200 k-points) on 16 vCPUs (AMD EPYC), summing to 11 min.", "Together these used 8.5 vCPU-hours."]}}